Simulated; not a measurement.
{"material": "amorphous SiO₂/largely crystalline HfO₂ with an oxide layer of 75% Ca and 25% La", "family": "dipole layers between amorphous silica and largely crystalline hafnia", "design": {"dopant": "La", "codopant": "Ca", "share": 75}, "added_cations_1e14_per_cm2": {"Ca": 5.44, "La": 1.81}, "method": "Learned potentials made this structure. NEP89 quenched the two films, and PET-MAD relaxed them, and then, with every mass set to 25 u, melted the middle of the stack at 5000 K, held it at 3200 K for 4.5 ps, cooled it to 1400 K in 9 ps and then to 100 K, and relaxed it. r²SCAN at 500 eV (PAW, Γ point, dipole correction) then relaxed it for up to 12 steps, towards 0.12 eV/Å. Atoms tagged 0 stayed where the potentials put them, and those tagged 2 moved as one body. The undoped stacks' and crystalline oxides' values were calculated beforehand in the DFT code, with the same PAW files. A threshold shift is the vacuum step of a blank, which is the same stack with a layer of HfO₂, less this stack's.", "check_against_measurements": "This method missed its check: for six elements, differences between mean shifts were 0.32 V off, where 0.25 was allowed and predicting no change gives 0.44. That supports a large change's direction, and not its size. The other quantities are unchecked. No measured shift was compared for Ca.", "limits": "There is no silicon channel, gate metal or fixed charge, and the layer was put at the interface by hand. The potentials have no explicit long-range electrostatics. PET-MAD's energies favour large dipoles more than r²SCAN's do, so it probably exaggerates differences between layers. The slab's free faces can set its gap. The melt's height is fixed by an assumed volume for each oxide, which the added thickness mostly repeats.", "note": "This is one small glass. Its step scatters from glass to glass by 0.6 to 1.2 V, depending on the layer, so only the mean of many is a prediction. A state's shares are as the DFT code divides it among the atoms, and another division would give other shares.", "zero_of_the_shifts": "The blank only adds HfO₂ to HfO₂, which should shift nothing, yet its vacuum step lies 0.26 ± 0.05 V from that of the stack with no layer, for an unknown cause. So the zero of these shifts is unsure by about that much, and those from the blank were mostly more negative than the measured ones.", "threshold_shift_of_all_cells_V": {"mean": -0.811, "standard_error": 0.077, "cells": 128, "mean_from_the_stack_with_no_layer": -0.547}, "r2SCAN": {"vacuum_step_hafnia_less_silica_eV": -1.038, "slab_gap_eV": 4.331, "highest_filled_state_shares": {"Si": 0.01, "O": 0.94, "Hf": 0.02, "Ca": 0.02, "La": 0.02}, "lowest_empty_state_shares": {"Si": 0.0, "O": 0.4, "Hf": 0.6, "Ca": 0.0, "La": 0.0}, "threshold_shift_V": -0.562, "largest_force_left_eV_per_angstrom": 0.102, "dopants": {"Ca": {"effective_coordination_number": 4.82, "oxygen_bond_angstrom": 2.351, "share_of_its_oxygens_on_Si": 0.44, "share_of_its_oxygens_on_Hf": 0.7}, "La": {"effective_coordination_number": 4.58, "oxygen_bond_angstrom": 2.359, "share_of_its_oxygens_on_Si": 0.6, "share_of_its_oxygens_on_Hf": 0.5}}, "Si_O_Si_bridges": 42, "oxygens_on_one_Si": 12, "O_O_bonds": 0}, "structure_from_the_learned_potentials": {"cell_angstrom": [10.5, 10.5, 29.0], "elements": "Si Si Si Si O Si O O O O O O O O Si O Si O O O O Si Si O Si O Si Si O Si O Si O O Si O O Si Si O Si O O O Si O Si O O O O O O O O Si O O O Si O O O O O O Si O O O Si O O O O Hf Hf Hf O O Hf O Hf O Hf O O Hf O O Hf Hf O O Hf Hf O O Hf Hf O O O O Hf O O Hf O Hf O O Hf O O O O O O O Hf O O O O Hf Hf O O O O O Hf Hf O O O O O O O O Hf Hf O O Ca O Ca O O Ca La O Ca O Ca O La Ca O", "tags": "10110101010010101001100110010000001010010001110011011111001011010101111012222222211112211112212111111122111221212121221211121121221112221212222211111111111111111", "positions_angstrom": [[4.526, 8.579, 14.949], [0.029, 0.477, 6.351], [2.806, 2.572, 12.863], [2.332, 2.27, 10.057], [0.359, 4.674, 5.712], [7.07, 2.753, 11.031], [9.82, 3.483, 7.734], [7.245, 1.164, 11.378], [0.684, 6.24, 7.922], [5.602, 7.568, 15.74], [0.181, 1.954, 5.7], [3.672, 9.9, 8.004], [0.335, 7.483, 10.116], [10.15, 7.222, 5.723], [4.651, 3.863, 9.61], [7.643, 7.976, 5.801], [10.39, 6.111, 9.337], [6.54, 6.491, 7.599], [8.519, 3.264, 5.431], [7.208, 9.03, 11.726], [2.868, 8.886, 10.36], [5.299, 6.483, 8.611], [2.772, 0.63, 7.402], [1.973, 1.666, 13.83], [7.026, 10.216, 10.678], [7.267, 3.893, 7.654], [9.726, 9.904, 8.872], [0.618, 3.82, 11.498], [4.418, 3.445, 8.103], [9.18, 8.419, 6.228], [9.658, 9.838, 5.552], [4.358, 3.107, 6.532], [4.987, 6.878, 5.52], [2.139, 1.494, 8.63], [6.455, 6.439, 14.969], [1.559, 10.446, 6.56], [3.613, 7.618, 14.031], [0.732, 6.16, 6.292], [6.57, 6.749, 6.011], [5.42, 10.188, 10.102], [3.713, 6.039, 6.183], [9.44, 8.628, 7.847], [3.912, 6.239, 7.787], [2.007, 3.953, 12.381], [4.207, 9.284, 9.436], [0.355, 5.05, 10.477], [8.556, 4.02, 8.608], [9.779, 0.637, 7.796], [5.331, 9.573, 13.965], [7.073, 6.934, 13.552], [2.232, 6.563, 5.79], [0.796, 2.505, 10.507], [5.32, 5.346, 9.77], [0.75, 9.094, 12.169], [8.235, 3.176, 9.936], [1.203, 8.774, 10.682], [7.074, 5.351, 5.36], [8.817, 5.601, 8.932], [7.634, 5.811, 15.889], [9.993, 3.36, 6.123], [7.06, 3.664, 12.3], [3.0, 1.641, 11.43], [3.708, 4.437, 5.835], [0.56, 9.968, 9.744], [3.584, 1.677, 6.444], [9.994, 3.349, 12.484], [7.146, 3.866, 6.029], [3.088, 3.721, 10.028], [5.063, 7.882, 9.388], [8.308, 10.079, 9.655], [4.456, 4.043, 14.867], [5.812, 2.971, 5.799], [3.831, 9.378, 16.157], [0.506, 6.509, 23.587], [7.509, 6.509, 23.58], [4.009, 10.39, 22.109], [5.758, 2.555, 23.21], [7.508, 10.392, 22.111], [5.758, 4.025, 21.817], [9.26, 6.554, 21.624], [9.257, 2.554, 23.216], [5.519, 8.152, 18.662], [9.153, 1.258, 15.866], [9.614, 5.334, 17.766], [9.354, 7.025, 16.343], [5.759, 6.553, 21.624], [9.259, 4.026, 21.825], [3.788, 4.001, 17.622], [0.631, 7.951, 16.737], [4.22, 3.067, 13.555], [5.893, 1.451, 19.513], [7.509, 5.14, 22.106], [7.504, 3.702, 23.637], [0.484, 5.215, 19.98], [0.508, 5.142, 22.112], [9.255, 1.338, 19.37], [2.152, 5.293, 17.947], [9.638, 2.546, 17.625], [0.522, 3.87, 18.296], [2.309, 1.487, 19.454], [8.561, 3.058, 15.293], [5.5, 5.079, 17.9], [2.255, 1.306, 21.627], [2.257, 9.278, 21.826], [0.712, 9.253, 18.288], [2.111, 2.753, 17.767], [0.511, 0.065, 19.977], [0.506, 10.392, 22.112], [5.76, 1.302, 21.626], [5.72, 6.354, 19.396], [2.254, 6.557, 21.628], [7.373, 0.693, 16.031], [4.008, 5.141, 22.108], [4.193, 2.666, 19.185], [4.01, 6.507, 23.582], [2.677, 8.158, 18.659], [9.257, 9.277, 21.82], [4.009, 3.7, 23.635], [3.97, 0.14, 19.991], [5.759, 9.275, 21.82], [4.081, 9.529, 18.153], [5.542, 0.405, 17.877], [7.562, 0.126, 19.945], [0.507, 1.26, 23.587], [2.228, 0.096, 18.009], [9.299, 6.463, 19.5], [2.258, 2.554, 23.212], [9.595, 10.498, 17.746], [7.507, 8.951, 23.637], [0.505, 8.952, 23.638], [0.391, 7.762, 19.649], [0.502, 2.564, 19.799], [2.11, 6.534, 19.544], [2.257, 7.805, 23.214], [4.009, 8.949, 23.636], [0.508, 3.702, 23.64], [8.561, 7.715, 18.226], [7.508, 1.26, 23.586], [3.935, 5.612, 19.992], [4.007, 1.258, 23.581], [2.258, 4.027, 21.823], [9.257, 1.306, 21.63], [5.758, 7.803, 23.21], [9.257, 7.804, 23.21], [3.198, 4.751, 15.582], [5.594, 5.119, 14.487], [5.512, 1.057, 14.992], [7.508, 5.557, 19.947], [7.602, 3.93, 17.267], [8.407, 8.539, 15.605], [10.126, 6.509, 14.531], [0.383, 0.932, 12.543], [8.958, 8.664, 13.445], [5.6, 2.807, 10.306], [5.367, 7.929, 12.326], [9.632, 0.28, 14.204], [7.353, 9.44, 17.513], [7.49, 2.553, 19.131], [8.539, 4.614, 13.703], [1.922, 6.682, 15.165], [4.958, 3.058, 16.091]]}, "structure_after_r2SCAN": {"cell_angstrom": [10.5, 10.5, 29.0], "elements": "Si Si Si Si O Si O O O O O O O O Si O Si O O O O Si Si O Si O Si Si O Si O Si O O Si O O Si Si O Si O O O Si O Si O O O O O O O O Si O O O Si O O O O O O Si O O O Si O O O O Hf Hf Hf O O Hf O Hf O Hf O O Hf O O Hf Hf O O Hf Hf O O Hf Hf O O O O Hf O O Hf O Hf O O Hf O O O O O O O Hf O O O O Hf Hf O O O O O Hf Hf O O O O O O O O Hf Hf O O Ca O Ca O O Ca La O Ca O Ca O La Ca O", "tags": "10110101010010101001100110010000001010010001110011011111001011010101111012222222211112211112212111111122111221212121221211121121221112221212222211111111111111111", "positions_angstrom": [[4.146, 8.295, 14.967], [0.029, 0.477, 6.351], [2.612, 2.365, 12.868], [2.298, 2.238, 10.073], [0.359, 4.674, 5.712], [7.039, 2.716, 10.968], [9.82, 3.483, 7.734], [7.271, 1.144, 11.352], [0.684, 6.24, 7.922], [5.238, 7.302, 15.758], [0.181, 1.954, 5.7], [3.672, 9.9, 8.004], [0.351, 7.456, 10.118], [10.15, 7.222, 5.723], [4.634, 3.839, 9.612], [7.643, 7.976, 5.801], [10.398, 6.092, 9.341], [6.54, 6.491, 7.599], [8.519, 3.264, 5.431], [7.075, 8.999, 11.762], [2.858, 8.884, 10.396], [5.299, 6.483, 8.611], [2.772, 0.63, 7.402], [1.672, 1.464, 13.743], [7.002, 10.183, 10.691], [7.267, 3.893, 7.654], [9.726, 9.904, 8.872], [0.535, 3.758, 11.486], [4.418, 3.445, 8.103], [9.18, 8.419, 6.228], [9.658, 9.838, 5.552], [4.358, 3.107, 6.532], [4.987, 6.878, 5.52], [2.139, 1.494, 8.63], [6.103, 6.202, 14.953], [1.559, 10.446, 6.56], [3.219, 7.344, 14.077], [0.732, 6.16, 6.292], [6.57, 6.749, 6.011], [5.417, 10.186, 10.08], [3.713, 6.039, 6.183], [9.44, 8.628, 7.847], [3.912, 6.239, 7.787], [1.898, 3.81, 12.413], [4.187, 9.284, 9.444], [0.34, 5.01, 10.478], [8.556, 4.02, 8.608], [9.779, 0.637, 7.796], [4.943, 9.337, 14.028], [6.72, 6.74, 13.553], [2.232, 6.563, 5.79], [0.746, 2.466, 10.487], [5.311, 5.326, 9.757], [0.606, 9.097, 12.147], [8.234, 3.144, 9.913], [1.17, 8.772, 10.699], [7.074, 5.351, 5.36], [8.817, 5.601, 8.932], [7.292, 5.584, 15.877], [9.993, 3.36, 6.123], [6.944, 3.678, 12.197], [2.945, 1.549, 11.416], [3.708, 4.437, 5.835], [0.584, 9.942, 9.7], [3.584, 1.677, 6.444], [9.851, 3.318, 12.436], [7.146, 3.866, 6.029], [3.083, 3.681, 10.059], [5.039, 7.88, 9.386], [8.329, 10.012, 9.714], [4.156, 3.773, 14.982], [5.812, 2.971, 5.799], [3.49, 9.14, 16.188], [0.04, 6.22, 23.604], [7.043, 6.219, 23.597], [3.543, 10.1, 22.126], [5.292, 2.265, 23.227], [7.042, 10.102, 22.128], [5.292, 3.736, 21.834], [8.794, 6.264, 21.641], [8.791, 2.265, 23.233], [5.094, 7.905, 18.714], [8.729, 0.997, 15.904], [9.184, 5.081, 17.781], [8.968, 6.796, 16.384], [5.294, 6.263, 21.641], [8.793, 3.736, 21.842], [3.36, 3.797, 17.72], [0.249, 7.692, 16.786], [3.97, 2.762, 13.706], [5.441, 1.189, 19.538], [7.043, 4.85, 22.124], [7.038, 3.413, 23.654], [0.028, 4.931, 19.998], [0.043, 4.852, 22.129], [8.798, 1.062, 19.397], [1.677, 5.058, 17.935], [9.177, 2.279, 17.673], [0.068, 3.595, 18.318], [1.864, 1.223, 19.474], [8.275, 2.824, 15.308], [5.091, 4.864, 17.925], [1.789, 1.016, 21.644], [1.791, 8.988, 21.843], [0.272, 8.992, 18.331], [1.689, 2.51, 17.815], [0.052, -0.214, 20.003], [0.04, 10.103, 22.129], [5.294, 1.013, 21.644], [5.274, 6.099, 19.435], [1.788, 6.267, 21.646], [6.939, 0.496, 16.076], [3.542, 4.851, 22.125], [3.745, 2.402, 19.251], [3.544, 6.217, 23.599], [2.236, 7.894, 18.712], [8.791, 8.987, 21.838], [3.543, 3.41, 23.652], [3.524, -0.146, 20.01], [5.293, 8.985, 21.837], [3.641, 9.241, 18.213], [5.062, 0.168, 17.871], [7.099, -0.15, 19.949], [0.042, 0.97, 23.604], [1.784, -0.162, 18.025], [8.844, 6.187, 19.515], [1.792, 2.264, 23.229], [9.158, 10.236, 17.773], [7.041, 8.661, 23.654], [0.039, 8.662, 23.655], [-0.058, 7.477, 19.672], [0.051, 2.289, 19.823], [1.645, 6.26, 19.562], [1.791, 7.515, 23.231], [3.543, 8.66, 23.653], [0.042, 3.413, 23.657], [8.141, 7.466, 18.249], [7.042, 0.97, 23.603], [3.473, 5.302, 19.973], [3.541, 0.968, 23.598], [1.792, 3.737, 21.84], [8.792, 1.016, 21.647], [5.293, 7.513, 23.227], [8.791, 7.514, 23.227], [2.868, 4.471, 15.662], [5.266, 4.853, 14.549], [4.831, 0.643, 15.461], [7.053, 5.296, 19.972], [7.137, 3.643, 17.229], [8.058, 8.329, 15.637], [9.79, 6.326, 14.566], [-0.016, 0.867, 12.544], [8.725, 8.466, 13.499], [5.595, 2.73, 10.221], [5.151, 7.92, 12.31], [9.31, 0.072, 14.238], [6.926, 9.186, 17.535], [7.024, 2.288, 19.154], [8.326, 4.418, 13.753], [1.577, 6.391, 15.256], [4.624, 2.831, 16.255]]}, "run_times": ["melt and quench of 2 cells with the learned potential PET-MAD, 64 runs (161 atoms): 1,942 to 5,912 s each on 4 vCPUs (AMD EPYC, Intel Xeon).", "r²SCAN relaxation, 128 runs (161 atoms): 113 to 760 s each on 16 vCPUs (AMD EPYC, Intel Xeon).", "HSE06 single point, 4 runs (161 atoms): 579 to 783 s each on 16 vCPUs (AMD EPYC, Intel Xeon)."]}